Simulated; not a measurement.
{"formula": "Ca2Ni4Ge3Sb", "space_group": "P-4m2", "property": "Mössbauer parameters", "of": {"nucleus": "121Sb"}, "method": {"name": "r²SCAN", "program": "dft", "known_error": "In our tests its isomer shifts missed 16 measured ones by 0.5 mm/s on average, and its quadrupole couplings missed 83 measured ones of various elements, three of them Sb's, by 10% in the median."}, "notes": ["The parameters are for atoms at rest. Velocities are for the γ ray of 37.13 keV. The coupling is eQVzz, for the ground level's tabulated quadrupole moment Q of −543 mb (Stone, IAEA, INDC(NDS)-0833, 2021).", "The isomer shift is against InSb, from the density at the nucleus by a straight line that is fitted to the measured shifts of 16 sites. In our tests that line put InSb itself at +0.47 mm/s, and not at zero. How well it ranks similar crystals hasn't been tested.", "Spin–orbit coupling is left out, which can move the gradients at and beside Sb. In our tests it moved some heavy elements' by next to nothing, and Bi's in Bi₂Se₃ by over half."], "structure": {"cell": {"a": 4.18, "c": 9.737}, "sites": [["Ca", "2g", 0, 0.5, 0.2389], ["Ni", "1a", 0, 0, 0], ["Ni", "1b", 0.5, 0.5, 0], ["Ni", "2g", 0, 0.5, 0.6379], ["Ge", "1c", 0.5, 0.5, 0.5], ["Ge", "2g", 0, 0.5, 0.8818], ["Sb", "1d", 0, 0, 0.5]], "relaxed_in": "r²SCAN", "starting_structure": "a calculated one from the Alexandria database"}, "values": {"sites": {"Sb": {"isomer_shift_mm_per_s": 1.33, "quadrupole_coupling_mm_per_s": 8.79, "Vzz_1e21_V_per_m2": -20.0, "asymmetry": 0, "Vzz_axis": "along c"}}}, "ground_state": {"method": "r²SCAN", "program": "dft", "energy_above_hull_meV_per_atom": 82, "magnetic_order": "none"}, "notes_on_the_results": {"notes": ["By Löwdin's projections, Sb's valence shell holds 1.54 s and 3.51 p electrons, of which the p orbital along the axis of Vzz holds 1.35 electrons, and the two across it 1.08 each on average. These counts move charge from anions to cations, so they compare only between sites with like neighbours, and to about 0.03 electron. In our tests such counts followed large changes of a gradient, but not always those of about 10%. In a few test crystals an s electron was worth about −19 mm/s of shift, and a p electron +1."]}, "run_times": {"this_property": ["r²SCAN single point with electric field gradients, 2 runs (10 atoms): 22 s (1,152 k-points) and 31 s (2,352 k-points) on 16 vCPUs (AMD EPYC).", "r²SCAN single point (10 atoms, 576 k-points): 50 s on 4 vCPUs (AMD EPYC).", "Together these used 17 vCPU-minutes."]}}